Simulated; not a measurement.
{"material": "AlN with Sc on 41.7% of the cation sites, as a (0001) film at +2% biaxial strain", "series": ["AlN with n Sc on cation sites, in a cell of 48 formula units, as a film at +2% strain: the number n changes", "AlN with 20 Sc on cation sites, in a cell of 48 formula units, as a film: the strain changes"], "method": "Plane-wave PAW DFT in our DFT code, with static nuclei, in a neutral periodic cell of 48 formula units, Al28Sc20N48. Structures were searched with the learned potential PET-MAD, which also proposed the steps, and relaxed on r²SCAN+rVV10's forces at the k-point (¼, ¼, ¼). Values in r²SCAN, PBEsol and LDA are each relaxed again in that functional, on its own lattice, and HSE06's are single points on the r²SCAN+rVV10 structures. Energies, gaps and charges are taken on four k-points that include Γ, after a search for lower electronic states, which also tries spin in the main method, and in the others if the gap is narrow. A gap is between the last filled and the first empty level there, a defect's included. The smooth cutoff is centred at 570 eV, or 510 eV in HSE06. The film is a bulk cell with no surfaces, whose plane is held at this strain from the same composition's stress-free wurtzite phase (positive is tensile). Its height is free. The cations are in one fixed quasi-random arrangement. Coordinations are Hoppe's effective ones, with their weighted bond lengths. The layered structure is the wurtzite's own cell, relaxed with each column's mean buckling held at zero, so it needn't be a minimum. Two cells' levels are lined up by the mean electrostatic potential at their N atoms. There is no vibrational, surface or interface energy.", "known_errors": ["The checks against measurements give mean differences, for r²SCAN+rVV10 unless another method is named. Our marks were set beforehand. A value's is in brackets, and changes between compositions or stresses have to be within 50% of their size, with 80% going the right way.", "The lattice constant a, against AlScN and GaScN films: 0.8% off on 13 values (mark 1%); the changes are 31% off; 9 of 9 go the right way. This met our marks.", "The ratio c/a, against AlScN, AlBN, GaScN and ZnMgO films: 0.9% off on 20 values (mark 1.5%); the changes are 33% off; 12 of 12 go the right way. This met our marks.", "The HSE06 gap, against AlScN, AlBN, AlYN and ZnMgO films: 12% off on 13 values (mark 10%); the changes are 39% off; 7 of 8 go the right way. This missed our marks.", "The dopant's share past which rock salt is lower than wurtzite, against where it first appears in films: 33% off on 4 values (mark 25%). This missed our marks. It's 49% against 35 to 40% in AlScN, 37% against 58% in ZnMgO, and 19% against 30% in AlCrN.", "Other dopants weren't checked, nor the effects of vacancies or strain.", "VASP's r²SCAN+rVV10 differs by 1% on 7 energies (of 339 meV per formula unit on average).", "In undoped crystals, on 33 energies (of 350 meV per formula unit on average), the differences from the RPA are 3% for r²SCAN+rVV10, 5% for r²SCAN, 9% for PBEsol, 6% for LDA and 4% for HSE06.", "A doped cell's stress-free phases are searched twice, the second time harder. So a lower form may remain.", "Another quasi-random arrangement of the dopants changed 36 energies between phases by 5% on average, and 27 meV per formula unit at most."], "energy_over_the_wurtzite_phase_meV_per_formula_unit": {"layered hexagonal (held flat)": {"r²SCAN+rVV10": 66.9, "r²SCAN": 81.7, "PBEsol": 31.7, "LDA": 16.8, "HSE06": 67.0, "methods_agree_on_the_sign": "yes"}}, "lowest_of_these": {"r²SCAN+rVV10": "wurtzite", "r²SCAN": "wurtzite", "PBEsol": "wurtzite", "LDA": "wurtzite", "HSE06": "wurtzite"}, "changes": {"from": "AlN with Sc on 41.7% of the cation sites, as a (0001) film at 0% biaxial strain", "the layered hexagonal (held flat) phase's energy over the wurtzite phase's, in meV per formula unit": {"r²SCAN+rVV10": -102.7, "r²SCAN": -106.1, "PBEsol": -90.2, "LDA": -83.8, "HSE06": -102.1, "methods_agree_on_the_sign": "yes"}, "the wurtzite phase's gap, in eV": {"r²SCAN+rVV10": -0.74, "r²SCAN": -0.68, "PBEsol": -0.87, "LDA": -0.94, "HSE06": -0.77, "methods_agree_on_the_sign": "yes"}, "the wurtzite phase's last filled and first empty levels, in eV": {"HSE06": [0.47, -0.3]}}, "phases": {"wurtzite": {"search": "PET-MAD relaxed 17 starts, of which 17 kept this phase, and r²SCAN+rVV10 refined 1.", "r²SCAN+rVV10": {"a_A": 3.374, "c_A": 4.791, "c_over_a": 1.42, "mean_u": 0.4192, "least_and_most_buckling_of_a_column_A": [0.17, 0.51], "volume_per_cation_site_A3": 23.61, "by_element": {"Al": {"coordination": 3.9, "bond_A": 1.923, "bader_charge_e": 2.49}, "Sc": {"coordination": 4.1, "bond_A": 2.099, "bader_charge_e": 1.89}, "N": {"coordination": 3.8, "bond_A": 1.977, "bader_charge_e": -2.24}}, "mean_stress_in_the_plane_GPa": 3.6}, "r²SCAN": {"a_A": 3.373, "c_A": 4.831}, "PBEsol": {"a_A": 3.385, "c_A": 4.705}, "LDA": {"a_A": 3.368, "c_A": 4.599}, "gap_eV": {"r²SCAN+rVV10": 2.82, "r²SCAN": 2.96, "PBEsol": 2.14, "LDA": 1.88, "HSE06": 3.66}}, "layered hexagonal (held flat)": {"r²SCAN+rVV10": {"a_A": 3.374, "c_A": 4.406, "c_over_a": 1.306, "mean_u": 0.5, "least_and_most_buckling_of_a_column_A": [0.0, 0.0], "volume_per_cation_site_A3": 21.72, "by_element": {"Al": {"coordination": 4.1, "bond_A": 1.931, "bader_charge_e": 2.51}, "Sc": {"coordination": 4.6, "bond_A": 2.083, "bader_charge_e": 1.86}, "N": {"coordination": 4.2, "bond_A": 1.986, "bader_charge_e": -2.24}}, "mean_stress_in_the_plane_GPa": -11.8}, "r²SCAN": {"a_A": 3.373, "c_A": 4.423}, "PBEsol": {"a_A": 3.385, "c_A": 4.377}, "LDA": {"a_A": 3.368, "c_A": 4.324}, "gap_eV": {"r²SCAN+rVV10": 1.57, "r²SCAN": 1.59, "PBEsol": 1.17, "LDA": 1.12, "HSE06": 2.34}, "last_filled_and_first_empty_levels'_shifts_from_the_wurtzite_phase_eV": {"HSE06": [0.89, -0.43]}}}, "r²SCAN+rVV10_structure_of_the_wurtzite_phase": {"cell_A": [[10.122, 0.0, 0.0], [0.0, 11.688, 0.0], [0.0, 0.0, 9.581]], "fractional_positions": {"Al": "0.9981 0.0040 0.0024; 0.1656 0.2414 0.0018; 0.9939 0.0064 0.5082; 0.1508 0.2532 0.5080; 0.9949 0.1680 0.7584; 0.1568 0.4104 0.7580; 0.9938 0.6701 0.2619; 0.1570 0.9215 0.2577; 0.9911 0.4950 0.5134; 0.9957 0.6682 0.7458; 0.1596 0.9224 0.7526; 0.3343 0.1716 0.2647; 0.5028 0.4097 0.2663; 0.5124 0.2467 0.5082; 0.5027 0.7510 0.0069; 0.5109 0.9219 0.2577; 0.5052 0.9118 0.7516; 0.8343 0.2507 0.9987; 0.6761 0.0022 0.5121; 0.8346 0.2494 0.5127; 0.6760 0.1648 0.7553; 0.8310 0.4149 0.7546; 0.6618 0.4952 0.0021; 0.8375 0.9124 0.2611; 0.6809 0.5006 0.5080; 0.8316 0.7470 0.5100; 0.6719 0.6671 0.7603; 0.8413 0.9194 0.7467", "Sc": "0.0008 0.1607 0.2440; 0.1596 0.4121 0.2385; 0.9934 0.4994 0.9841; 0.1594 0.7589 0.9967; 0.1531 0.7563 0.4920; 0.3336 0.9999 0.9976; 0.4994 0.2519 0.9909; 0.3349 0.0010 0.4861; 0.3281 0.1660 0.7315; 0.5091 0.4181 0.7302; 0.3369 0.4963 0.9909; 0.3326 0.6704 0.2436; 0.3253 0.4916 0.4902; 0.5151 0.7520 0.4916; 0.3327 0.6729 0.7401; 0.6748 0.9956 0.9869; 0.6682 0.1627 0.2467; 0.8308 0.4179 0.2477; 0.8369 0.7551 0.9894; 0.6729 0.6641 0.2361", "N": "0.9955 0.9878 0.2002; 0.1784 0.2374 0.2004; 0.9928 0.1670 0.4625; 0.1426 0.4100 0.4579; 0.9996 0.0069 0.7042; 0.1452 0.2547 0.7046; 0.9982 0.1672 0.9603; 0.1631 0.4001 0.9619; 0.9957 0.5177 0.2005; 0.1526 0.7590 0.2267; 0.9835 0.6561 0.4648; 0.1486 0.9313 0.4530; 0.9965 0.4985 0.7173; 0.1512 0.7605 0.7148; 0.0005 0.6676 0.9403; 0.1543 0.9308 0.9508; 0.3368 0.0028 0.2291; 0.4899 0.2519 0.2161; 0.3312 0.1848 0.4712; 0.5196 0.4104 0.4724; 0.3347 0.9839 0.7107; 0.5168 0.2399 0.7090; 0.3229 0.1698 0.9467; 0.5100 0.4214 0.9447; 0.3436 0.4910 0.2287; 0.5032 0.7647 0.2126; 0.3323 0.6694 0.4718; 0.5210 0.9277 0.4554; 0.3161 0.4929 0.7175; 0.5192 0.7519 0.7086; 0.3408 0.6743 0.9732; 0.5029 0.9038 0.9491; 0.6759 0.9869 0.2063; 0.8353 0.2505 0.1951; 0.6749 0.1644 0.4673; 0.8341 0.4108 0.4686; 0.6724 0.9996 0.7141; 0.8341 0.2501 0.7121; 0.6786 0.1700 0.9564; 0.8174 0.4100 0.9547; 0.6506 0.4889 0.2002; 0.8467 0.7573 0.2080; 0.6847 0.6571 0.4537; 0.8357 0.9152 0.4644; 0.6860 0.5109 0.7050; 0.8321 0.7526 0.7123; 0.6579 0.6592 0.9653; 0.8516 0.9243 0.9409"}}, "run_times": ["one phase's search with PET-MAD, and its r²SCAN+rVV10 relaxations in our DFT code (96 atoms): 173 s on 4 vCPUs (AMD EPYC).", "one phase's search with PET-MAD, and its r²SCAN+rVV10 relaxations in our DFT code (96 atoms): 137 s on 8 vCPUs (AMD EPYC).", "one phase's r²SCAN+rVV10 relaxations in our DFT code as a clamped film, with starts and steps from PET-MAD (96 atoms): 185 s on 4 vCPUs (AMD EPYC).", "one route's r²SCAN+rVV10 relaxations and elastic bands in our DFT code, with starts and steps from PET-MAD (96 atoms): 545 s on 8 vCPUs (AMD EPYC).", "r²SCAN+rVV10 single points in our DFT code, with a search for lower electronic states and Bader charges (96 atoms): 507 s on 16 vCPUs (Intel Xeon).", "the phases, bands and saddle relaxed again in r²SCAN, in our DFT code, with steps from PET-MAD (96 atoms): 526 s on 8 vCPUs (AMD EPYC).", "r²SCAN single points in our DFT code, with a search for lower electronic states (96 atoms): 146 s on 16 vCPUs (AMD EPYC).", "the phases, bands and saddle relaxed again in PBEsol, in our DFT code, with steps from PET-MAD (96 atoms): 407 s on 8 vCPUs (AMD EPYC).", "PBEsol single points in our DFT code, with a search for lower electronic states (96 atoms): 45 s on 16 vCPUs (AMD EPYC).", "the phases, bands and saddle relaxed again in LDA, in our DFT code, with steps from PET-MAD (96 atoms): 628 s on 8 vCPUs (AMD EPYC).", "LDA single points in our DFT code, with a search for lower electronic states (96 atoms): 41 s on 16 vCPUs (AMD EPYC).", "HSE06 single points in our DFT code, with a search for lower electronic states (96 atoms): 45 s on one H200."]}